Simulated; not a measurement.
{"formula": "InAlAs2", "space_group": "P-4m2", "property": "point defect", "of": {"defect": "As vacancy"}, "method": {"name": "r²SCAN+rVV10 supercell at one k-point, searched from several starting structures in PBEsol, corrected for its size, and set against HSE06's band edges", "program": "VASP 6.6.1, with our DFT code for the band edges and the permittivity, and pydefect 0.10.1 for the correction", "known_error": "Seven anion vacancies' levels were 0.6 eV from measured ones on average; formation energies were 0.5 eV off for Schottky and Frenkel pairs, nearly all in halides, and a like calculation of neutral oxygen vacancies was 0.8 eV off."}, "notes": ["Charges from +3 to −3 were calculated, in a supercell of 48 atoms whose images lie 11.0 Å apart. There, at one mean-value k-point, away from Γ, VASP relaxed 19 defect structures with PBEsol, and then, with r²SCAN+rVV10, the best at each charge that the defect held. A relaxation stops, often at its first step in the second functional, once it is predicted to gain under 4 meV more in the first or 8 meV in the second, and that gain is counted. One that runs out of steps may have up to 50 meV left. The size correction (after Kumagai and Oba) uses a static permittivity of 12.1 to 12.3 by axis.", "The remaining notes are on the crystal's structure and ground state.", "The gap in r²SCAN+rVV10 is typically 20 to 30% too narrow, by our tests."], "caution": "Some of these results are doubtful; see the notes after them.", "structure": {"cell": {"a": 4.144, "c": 5.875}, "sites": [["In", "1a", 0, 0, 0], ["Al", "1c", 0.5, 0.5, 0.5], ["As", "2g", 0, 0.5, 0.2714]], "relaxed_in": "r²SCAN+rVV10", "starting_structure": "a calculated one, made by putting other elements into a structure from the Materials Project or the Crystallography Open Database and relaxing it with the learned potential PET-OMat"}, "values": {"host_band_gap_eV": 1.53, "stable_charges": [1, -1], "further_charges_may_be_stable": true, "transition_levels": [{"charges": "+1/-1", "above_valence_band_eV": 1.07, "below_conduction_band_eV": 0.46}], "formation_energy_with_fermi_level_at_valence_band_top_eV": {"+3": 2.1, "+2": 2.05, "+1": 1.61, "0": 2.68, "-1": 3.74, "-2": 5.46, "-3": 7.19}, "formation_energy_with_fermi_level_in_mid_gap_eV": 2.37, "growth_for_these_energies": {"favours_the_defect": "most", "chemical_potentials_from_elements_at_0_K_eV": {"As": -0.72}, "in_equilibrium_with": ["the phases into which the crystal would decompose, in its place", "elemental In", "solid InAs from the Materials Project"]}, "opposite_growth": {"chemical_potentials_from_elements_at_0_K_eV": {"As": 0.0}, "in_equilibrium_with": ["the phases into which the crystal would decompose, in its place", "elemental As"], "adds_to_formation_energy_eV": 0.72}, "capture_of_a_carrier": {"charge_before": -1, "captures": "hole", "zero_phonon_line_eV": 1.07, "relaxation_energy_eV": 0.63, "mean_phonon_energy_meV": 15, "huang_rhys_factor": 41.4, "classical_barrier_to_nonradiative_capture_eV": 0.08, "emission_peak_if_radiative_eV": 0.44, "emission_width_at_300_K_eV": 0.43}}, "ground_state": {"method": "r²SCAN+rVV10", "program": "our DFT code", "energy_above_hull_meV_per_atom": 12, "magnetic_order": "none"}, "notes_on_the_results": {"notes": ["Aligned by the mean electrostatic potential, HSE06's valence-band top lies 0.19 eV below r²SCAN+rVV10's, and its conduction-band bottom 0.11 eV above r²SCAN+rVV10's, whose gap is 1.24 eV with the supercell's settings. Unless it is said below, a deep level stays put while those edges move, so its depth changes by that edge's shift.", "The level (+1/−1) takes more than one electron at once, but there the charge 0 lies 0.00 eV higher, so near that a negative U isn't shown.", "At a charge of +1, its 2 nearest Al (at first 2.47 Å away) move about 0.5 Å outwards, and its 2 nearest In (at first 2.61 Å away) move about 0.45 Å inwards. At a charge of −1, its 2 nearest Al (at first 2.47 Å away) move about 0.35 Å inwards, and its 2 nearest In (at first 2.61 Å away) move about 0.35 Å inwards.", "At a charge of −3 it or the atoms near it can rearrange, but the best such structure that was found misses being stable by 0.39 eV where it comes nearest: its 2 nearest Al (at first 2.47 Å away) move about 0.5 Å inwards, and its 2 nearest In (at first 2.61 Å away) move about 0.65 Å inwards.", "These energies put the crystal 12 meV per atom above its competing phases of other formulas, which is within the functional's error, so it is taken as level with them, which narrows the chemical potentials' range or fixes them.", "At a charge of −1 the defect can capture a hole from the valence-band top, which frees 1.07 eV. The atoms then move, by 9.7 amu^½ Å in mass-weighted distance, and give 0.63 eV to phonons, so the emission peaks at 0.44 eV. Of that relaxation, 0.04 eV is the correction for the cell's size, mostly for the ions' polarisation beyond it. The motion and its forces are only those within the cell. By the forces that set off that motion, the phonons' mean energy is 15 meV, and so the Huang–Rhys factor is 41. That makes the band 0.23 eV wide at half its height in the cold, and 0.43 eV at 300 K. The two states' parabolas cross 0.08 eV up, which is the classical barrier to capture without light. Any error in HSE06's gap passes into these energies. This capture is at the level (0/−1), 1.07 eV above the valence-band top and 0.46 eV below the conduction-band bottom. That isn't among the levels above, since the state at a charge of 0 misses being stable by 0.00 eV where it comes nearest. In that state, with one unpaired electron and 31% of the atoms' spin on one Al, its 2 nearest Al (at first 2.47 Å away) move by up to 0.5 Å outwards, and its 2 nearest In (at first 2.61 Å away) move about 0.45 Å inwards. Stiff modes rule the phonons' mean energy, so the Huang–Rhys factor is a lower bound. In our tests in GaN, this method's emission peaks were 0.15 to 0.9 eV too low.", "The size correction reaches 1.6 eV, so the energy at a charge of −3 is less sure.", "The remaining notes are on the crystal's structure and ground state.", "Another structure of this formula, one from Alexandria in space group I-42d, lies 12 meV per atom below the crystal."]}, "run_times": {"this_property": ["Our DFT code, r²SCAN single point, 2 runs (4 atoms): 4 s (96 k-points) and 5 s (392 k-points) on 4 vCPUs (AMD EPYC).", "Our DFT code, r²SCAN single point with band energies, 3 runs (4 atoms): from 3 s (96 k-points, bands at 14 k-points) to 5 s (96 k-points, bands at 78 k-points) on 4 vCPUs (AMD EPYC), summing to 12 s.", "Our DFT code, HSE06 single point with band energies (4 atoms, 245 k-points, bands at 4 k-points): 38 s on 16 vCPUs (AMD EPYC).", "Our DFT code, r²SCAN DFPT Γ-point phonons, permittivity and Born charges with their ground state (4 atoms, 216 k-points, 1,000-point k-mesh for the density and further k-points of its own for the field's response): 79 s on 4 vCPUs (Intel Xeon 6975P-C).", "pydefect, finite-size charge corrections, 23 runs: 2 to 3 s each on 4 vCPUs, summing to 47 s.", "Its runs, timed or not, include those on the perfect crystal, and any on an element, but not those behind its hull of competing phases."]}}